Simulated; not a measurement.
{"formula": "Ba2BiGaO6", "space_group": "Fm-3m", "property": "optical response and colour of a metal", "method": {"name": "r²SCAN", "program": "dft", "known_error": "In our tests on 21 metals, its reflectance near 633 nm missed the measured one by 4 percentage points in the median, but by 19 to 28 in copper, TiN and AuAl₂, and in an earlier test by 38 in VN."}, "notes": ["The spectrum is that of independent particles, without local fields or spin–orbit coupling. The free electrons' damping isn't calculated, but taken as 0.1 eV. The transitions between bands are smeared by 0.1 eV, and their lifetimes, which would smooth peaks and dips, are left out.", "A reflectance is a flat surface's at normal incidence, and the colour is that of its mirror reflection in daylight. They and ε are means over polarisations. The film is free-standing and has that mean ε, and the sunlight is AM1.5G. The sphere is far smaller than the wavelength, and a value for a range is a mean over photon energy."], "caution": "Some of these results are doubtful; see the notes after them.", "values": {"unscreened_plasma_energy_of_free_electrons_eV": null, "lowest_plasmon_eV": null, "interband_onset_eV": 0.42, "reflectance_percent": {"450 nm": 16, "550 nm": 15, "633 nm": 15, "650 nm": 15}, "permittivity_at_633_nm": {"ε1": 4.7, "ε2": 1.7}, "interband_ε2": {"0.5 eV": 2.2, "0.75 eV": 2.7, "1 eV": 2.3, "1.25 eV": 2.1, "1.5 eV": 1.9, "2 eV": 1.7, "3 eV": 1.9, "5 eV": 1.5}, "colour_CIELAB": {"L*": 46, "a*": 0, "b*": 0, "C*": 0}, "sunlight_absorbed_by_an_opaque_piece_percent": 84, "daylight_through_a_10_nm_film_percent": 81, "absorption_of_a_small_sphere_in_water_um2_per_um3": {"400 to 700 nm": 6.8, "700 to 1350 nm": 3.9}, "mean_interband_ε2_from_800_to_2500_nm": 2.3}, "structure": {"cell": {"a": 8.225}, "sites": [["Ba", "8c", 0.25, 0.25, 0.25], ["Bi", "4a", 0, 0, 0], ["Ga", "4b", 0.5, 0.5, 0.5], ["O", "24e", 0.2562, 0, 0]], "relaxed_in": "r²SCAN", "starting_structure": "a calculated one from the Alexandria database"}, "ground_state": {"method": "r²SCAN", "program": "dft", "energy_above_hull_meV_per_atom": 5, "magnetic_order": "none"}, "notes_on_the_results": {"notes": ["In this method it is a semimetal, whose few free carriers depend on how the Fermi level is smeared. Their plasma energy comes out about 0.7 eV, which is too rough to count as a value, and the plasmon gets none either.", "Up to 8 eV, the mean ε₂ of the transitions between bands has local peaks of 2.9 at 0.7 eV, 2.1 at 2.8 eV and 3.0 at 5.5 eV. It first reaches 1 at 0.42 eV.", "Between 0.5 and 5 eV, a small sphere of it in water absorbs with its most prominent peak at 2.96 eV, where its cross-section for each volume is 10 μm² per μm³ and ε is 4.1 + 2.0i. The sphere's plasmon needs ε₁ near −3.5 and a small ε₂.", "The remaining notes are on the crystal's structure and ground state.", "The ground state's bands, in r²SCAN, touch or overlap only slightly, and that functional can close a real gap."]}, "run_times": {"this_property": ["r²SCAN single point with independent-particle optics (10 atoms, 432 k-points, 54 empty bands, k·p interpolation between the k-points): 5.3 min on 4 vCPUs (AMD EPYC)."]}}